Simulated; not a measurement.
{"formula": "FeTiIrO6", "space_group": "P-31c", "property": "Mössbauer parameters", "of": {"nucleus": "193Ir"}, "method": {"name": "r²SCAN", "program": "dft", "known_error": "These runs use the DFT code's usual PAW data, as the ground state did."}, "notes": ["The hyperfine field rests on the calculated magnetic order, leaves out its orbital and dipolar parts, which can be as large, and isn't given as a value. It has hardly been tested at this nucleus, and may be several times off.", "Spin–orbit coupling is left out, which can move the gradients at and beside Ir. In our tests it moved some heavy elements' by next to nothing, and Bi's in Bi₂Se₃ by over half.", "The gradients are those of the magnetic state, whose order, uneven filling of the orbitals or slight distortion can give a site a gradient or an asymmetry that the structure's symmetry forbids.", "The gradient at Ir depends on how its open d shell is filled, which spin–orbit coupling, left out here, can change. In our tests on four salts of Fe with nearly degenerate d orbitals, the splittings were mostly 1.6 to 3 times too large.", "The remaining notes are on the crystal's structure and ground state.", "The magnetic orders were compared without spin–orbit coupling, which is strong on Ir, and can change which is lowest.", "r²SCAN+U can choose the wrong magnetic order, or give one to a crystal that really has none."], "caution": "The crystal's structure or ground state is in some doubt; see the notes after the results.", "structure": {"cell": {"a": 4.965, "c": 8.809}, "sites": [["Fe", "2b", 0, 0, 0], ["Ti", "2c", "1/3", "2/3", 0.25], ["Ir", "2d", "2/3", "1/3", 0.25], ["O", "12i", 0.001, 0.3392, 0.1286]], "relaxed_in": "r²SCAN+U (U = 2.5 eV on Fe and 1.4 eV on Ti)", "starting_structure": "a calculated one from the Alexandria database"}, "values": {"sites": {"Ir": {"isomer_shift_mm_per_s": -0.24, "quadrupole_splitting_mm_per_s": 1.25, "Vzz_1e21_V_per_m2": 8.09, "asymmetry": 0, "Vzz_axis": "along c", "contact_hyperfine_field_T": null}}}, "ground_state": {"method": "r²SCAN+U", "program": "dft", "energy_above_hull_meV_per_atom": 97, "magnetic_order": "ferrimagnetic"}, "notes_on_the_results": {"notes": ["The parameters are for atoms at rest. Velocities are for the γ ray of 73 keV. They are calculated without the U, on the structure and in the magnetic order that r²SCAN+U gave. The splitting has the sign of eQVzz, for the ground level's tabulated quadrupole moment Q of +751 mb (Stone, IAEA, INDC(NDS)-0833, 2021).", "At Ir the calculation gives a contact hyperfine field of +52.4 T, counted as positive along the crystal's net spin moment.", "By Löwdin's projections in the DFT code, Ir's d orbitals hold 6.81 electrons, and dxy + dx²−y² − (dxz + dyz)/2 − dz² is +0.04, with z along the axis of Vzz. These counts move charge from anions to cations, so they compare only between sites with like neighbours, and to about 0.03 electron. A positive imbalance makes Vzz more positive, but uneven p orbitals, which aren't counted, often outweigh it.", "The isomer shift is against Ir metal, from the density at the nucleus by a straight line that is fitted to the measured shifts of 7 sites. So few sites make the known error itself unsure, and five of them are complex ions, which we calculated in salts of our own choice.", "The remaining notes are on the crystal's structure and ground state.", "The Ir ions lie on a symmetry axis and, by a rough count from the net moment, may have their d level partly filled, and no run started from a Jahn–Teller distortion that alternates from ion to ion. So r²SCAN+U could have missed a gap that needs such a distortion, or an order of the orbitals or charges.", "The electrons with a U may settle in several states, and this is the lowest that a search found in this cell.", "The crystal comes out as a metal with its U, which suits insulators: a U favours moments, and an order of charges or orbitals that would open a gap can be missed."]}, "run_times": {"this_property": ["r²SCAN single point with electric field gradients (18 atoms, 1,296 k-points, spin-polarised): 2.4 min on 16 vCPUs (Intel Xeon).", "r²SCAN single point with electric field gradients on a coarser k-mesh as a check (18 atoms, 600 k-points, spin-polarised): 86 s on 4 vCPUs (Intel Xeon).", "r²SCAN single point (18 atoms, 75 k-points, spin-polarised): 43 s on 4 vCPUs (Intel Xeon).", "r²SCAN single point, 2 runs (18 atoms, 600 k-points, spin-polarised): 26 to 31 s each on 16 vCPUs (AMD EPYC).", "Together these used 62 vCPU-minutes."]}}